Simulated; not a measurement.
{"formula": "CrPt2Sn4", "space_group": "R-3m", "property": "magnetocrystalline anisotropy and orbital moments", "method": {"name": "r²SCAN with spin–orbit coupling, in the projected form, by second variation, summed by tetrahedra", "program": "dft", "known_error": "On 20 ferromagnetic metals in our tests, given their measured structures and orders, it had the measured easy direction for 16 and the anisotropy constant within a factor of two for 10, but another order can reverse its sign. r²SCAN has no unique form for spins that can tilt. On 60 random magnets with small cells, in the DFT code but with smearing, older PAW data and coarser k-meshes, the spin–orbit part in its multicollinear form, which we trust less, differed from the projected form's by a median of 21%, and had the other sign for 6. In the projected form, second variation came within 10% of self-consistent runs for 56 of the 58 of those that had both."}, "notes": ["With so heavy an element, second variation can be a third off a self-consistent result.", "The anisotropy is for 0 K, and includes the dipolar energy. We haven't tested the orbital moments against measurements.", "An element's sites are numbered as they come in the structure.", "The remaining notes are on the crystal's structure and ground state.", "r²SCAN puts the magnetic metals Cr, Fe and Co too low in energy beside many of their compounds, so one that has been made can seem unstable, most of all where that element is among its competing phases.", "r²SCAN can give a metal moments that are too large, or that the real one lacks, and can choose the wrong order."], "values": {"anisotropy_constant_MJ_per_m3": -1.69, "anisotropy_energy_meV_per_magnetic_atom": -1.6, "easy_plane_at_right_angles_to": "c", "direction_is_clear_of_the_k_point_error": true, "field_that_turns_it_out_of_the_plane_T": 15, "spin_magnetisation_T": 0.28, "orbital_moments_μB": {"spins along c": {"Cr": -0.017, "Pt": 0.007, "Sn2": -0.005}, "spins along a": {"Cr": -0.004, "Pt": 0.003, "Sn2": -0.007}}}, "structure": {"cell": {"a": 4.348, "c": 27.771}, "sites": [["Cr", "3a", 0, 0, 0], ["Pt", "6c", 0, 0, 0.0974], ["Sn", "6c", 0, 0, 0.2008], ["Sn", "6c", 0, 0, 0.3848]], "relaxed_in": "r²SCAN", "starting_structure": "a calculated one from the Alexandria database"}, "ground_state": {"method": "r²SCAN", "program": "dft", "energy_above_hull_meV_per_atom": 20, "magnetic_order": "ferromagnetic"}, "notes_on_the_results": {"notes": ["Spin–orbit coupling is added to the collinear state by second variation. In r²SCAN the spin moments within atomic spheres are Cr 3.57, Sn2 −0.06 μB.", "The spins lie in the plane at right angles to c. Along c they cost 1.60 meV per magnetic atom more, so K = −1.69 MJ/m³, to within about 0.15 from the k-points and how they are summed.", "In meV per magnetic atom, the energy along a less that along c is made of −1.48 from spin–orbit coupling in second variation with smearing, −0.07 from removing the smearing and −0.05 from the dipolar fields between the atoms (without a sample's shape). Half the change in each element's spin–orbit energy is Cr +0.02, Pt −1.34, Sn −0.22. That splits what two elements cause together equally between them, and would add up to the first part if second order were exact.", "Orbital moments are means over a site's atoms, projected on orthogonalised (Löwdin) atomic orbitals, in second variation, and positive where parallel to the atom's spin.", "As a magnet it has no easy axis, and so no magnetic hardness.", "The dipolar part is summed over the spin density of the run without spin–orbit coupling. It leaves out each atom's field on itself, taking an atom to be all the points that lie nearest to it.", "In its projected form, r²SCAN sees the spin density only along the direction that is being tested, so a tilt of the spins away from that direction has no exchange field.", "The finest k-mesh has 10,584 points. The directions' energies are summed on it by tetrahedra, which have no smearing but converge more slowly with the k-mesh. The density, the spin and orbital moments and the elements' shares have a Gaussian smearing of 0.1 eV. The PAW data and the cutoff, of 627 eV, are the defaults of the DFT code."]}, "run_times": {"this_property": ["r²SCAN single point (7 atoms, 392 k-points, spin-polarised): 55 s on 4 vCPUs (Intel Xeon).", "NumPy and SciPy, dipolar sum over the spin density: 10 s on 4 vCPUs (Intel Xeon).", "r²SCAN single point with force-theorem magnetic anisotropy, continued from the converged state, 3 runs (7 atoms, 392 k-points, spin-polarised): from 2.5 min to 17 min (10,584-point k-mesh for the non-self-consistent bands) on 4 vCPUs (Intel Xeon), summing to 27 min.", "Together these used 1.9 vCPU-hours."]}}